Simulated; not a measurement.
{"formula": "BaS3", "space_group": "P2_12_12", "property": "Seebeck coefficient against doping and temperature", "of": {"carriers": "electrons"}, "method": {"name": "Boltzmann equation at a constant relaxation time, on HSE06's bands with spin–orbit coupling, as our own script fitted them to its levels and r²SCAN's", "program": "The DFT code and BoltzTraP2 26.3.1", "known_error": "In our only tests with gaps over 1 eV in r²SCAN, on three oxides and TiCoSb, whose gaps reach 2.2 eV, it fell short of all 14 measured coefficients, typically by a third. Our checks add no k-points between the lines that a note describes, so a value can occasionally be off by several times what they show, above all where many bands cross near an edge, as in a supercell."}, "notes": ["Each mass is that of one parabolic band with as many electrons and the same conductivity or Seebeck coefficient.", "The values without an axis are for grains of all orientations side by side.", "While one sign of carrier conducts, the coefficient depends on how the relaxation time changes with energy, and not on its length. The second set of values has scattering in proportion to the density of states, which in doped crystals missed measurements by more, nearly always falling short, and sometimes had the wrong sign.", "Doping only moves the Fermi level in the static crystal's bands, which is crude at 10²¹ per cm³. Phonon drag and polarons are left out, and whether the crystal can be so doped or so heated isn't calculated.", "The remaining notes are on the crystal's structure and ground state.", "A real form can lie above another if it is made at high pressure or temperature. DFT can also misrank two forms, as r²SCAN puts rutile above anatase, and hcp Co above bcc.", "The gap in r²SCAN+rVV10 is typically 20 to 30% too narrow, by our tests."], "caution": "Some of these results are doubtful; see the notes after them.", "values": {"net_doping_per_cm3": [1e+18, 1e+19, 1e+20, 1e+21], "seebeck_coefficient_microvolt_per_K": {"300 K": [-434, -242, -86, -29], "600 K": [-527, -331, -152, -58], "900 K": [-588, -390, -205, -87]}, "seebeck_coefficient_with_scattering_by_density_of_states_microvolt_per_K": {"300 K": [-386, -196, -53, 11], "600 K": [-472, -277, -100, 13], "900 K": [-522, -325, -138, 1]}, "seebeck_coefficient_by_axis_microvolt_per_K": {"a": {"300 K": [-434, -241, -83, -10], "600 K": [-520, -323, -140, -33], "900 K": [-571, -374, -185, -59]}, "b": {"300 K": [-435, -242, -88, -32], "600 K": [-530, -334, -155, -66], "900 K": [-593, -396, -211, -97]}, "c": {"300 K": [-432, -239, -83, -22], "600 K": [-522, -326, -146, -35], "900 K": [-576, -379, -191, -55]}}, "conductivity_over_relaxation_time_1e18_per_ohm_m_s": {"300 K": [0.061, 0.61, 5.7, 38], "600 K": [0.057, 0.57, 5.4, 36], "900 K": [0.052, 0.52, 4.9, 34]}, "conductivity_over_relaxation_time_by_axis_1e18_per_ohm_m_s": {"a": {"300 K": [0.013, 0.13, 1.2, 5.4], "600 K": [0.012, 0.12, 1.1, 5.2], "900 K": [0.01, 0.1, 0.93, 4.8]}, "b": {"300 K": [0.12, 1.2, 11, 84], "600 K": [0.11, 1.1, 11, 81], "900 K": [0.11, 1.1, 10, 78]}, "c": {"300 K": [0.05, 0.49, 4.5, 25], "600 K": [0.045, 0.45, 4.1, 23], "900 K": [0.04, 0.39, 3.7, 20]}}, "fermi_level_above_the_conduction_band_bottom_eV": {"300 K": [-0.07, 0.0, 0.11, 0.43], "600 K": [-0.19, -0.07, 0.09, 0.41], "900 K": [-0.34, -0.16, 0.05, 0.38]}, "conductivity_mass_in_electron_masses": {"300 K": [0.46, 0.46, 0.49, 0.74], "600 K": [0.49, 0.5, 0.52, 0.77], "900 K": [0.54, 0.54, 0.57, 0.82]}, "seebeck_mass_in_electron_masses": {"300 K": [0.63, 0.63, 0.65, 0.97], "600 K": [0.65, 0.65, 0.67, 0.98], "900 K": [0.69, 0.69, 0.72, 1.0]}, "highest_power_factor_over_relaxation_time_1e10_W_per_m_K2_s": {"300 K": 4.6, "600 K": 13, "900 K": 26}, "doping_at_that_power_factor_per_cm3": {"300 K": 4e+19, "600 K": 1e+20, "900 K": 1e+21}, "seebeck_coefficient_at_that_power_factor_microvolt_per_K": {"300 K": -132, "600 K": -134, "900 K": -87}, "with_a_coefficient_of_at_least_100_microvolt_per_K": {"highest_power_factor_over_relaxation_time_1e10_W_per_m_K2_s": {"900 K": 25}, "doping_at_that_power_factor_per_cm3": {"900 K": 6e+20}, "seebeck_coefficient_at_that_power_factor_microvolt_per_K": {"900 K": -101}}, "gap_of_these_bands_eV": 1.98}, "structure": {"cell": {"a": 8.424, "b": 9.987, "c": 5.043}, "sites": [["Ba", "2a", 0, 0, 0.0142], ["Ba", "2b", 0, 0.5, 0.9727], ["S", "4c", 0.1861, 0.2092, 0.5925], ["S", "4c", 0.2447, 0.0076, 0.5308], ["S", "4c", 0.2499, 0.2491, 0.9857]], "relaxed_in": "r²SCAN+rVV10", "starting_structure": "a calculated one from the Materials Project"}, "ground_state": {"method": "r²SCAN+rVV10", "program": "dft", "energy_above_hull_meV_per_atom": 59, "magnetic_order": "none"}, "notes_on_the_results": {"notes": ["The bands are r²SCAN's, corrected by a fit to HSE06's own levels at 40 k-points. Near the edges the fit misses a point that is left out of it by about 2 meV, on average.", "The bands have a gap of 1.98 eV, against a gap of 1.27 eV in r²SCAN with spin–orbit coupling.", "Within 0.3 eV of their bottom, the conduction bands have minima at the zone-boundary point k = (0, 0, 0.5) (one valley) and at the zone-boundary point k = (0.5, 0, 0.5) (one valley, in one spin–orbit branch, 0.22 eV higher). Here k is in the reciprocal axes of the conventional cell. Valleys with a barrier of under 15 meV between them count as one. Where the coupling parts the spins, a valley that is named for a point may lie beside it. Where two bands cross, the interpolation can make the crossing look like a valley.", "The sums count the calculated bands' states within 1.2 eV of the band edges, with BoltzTraP2's limit on the Fermi function's argument (fd._FD_XMAX) set to 60. For the second set, our script finds the mean squared velocity at each energy in bins of 0.005 meV, on up to eight randomly shifted k-meshes.", "BoltzTraP2 interpolated the bands from 429 k-points that symmetry leaves distinct, and misses further points near the edges by about 1 meV. The crystal's lattice planes lie up to 10.0 Å apart, so each k-point near a band edge was put on a line of 12 across the zone, at right angles to those planes. As a check, the sums were repeated with lines of half as many, and with a Fourier series that is smoother from one line to the next, each time with other random shifts. That changes the given tables of Seebeck coefficients and conductivities by 3% or less, with a coefficient's size taken as at least 86 μV/K and at most 500.", "The highest power factor is sought among the dopings of 10¹⁷ to 10²¹ per cm³ that give the coefficient the carriers' own sign, and leave the Fermi level within 0.5 eV of the gap. At 900 K it is still rising at one of those limits. At 900 K its coefficient is under 100 μV/K in size, so the carriers' own conduction of heat would leave a poor thermoelectric.", "The remaining notes are on the crystal's structure and ground state.", "The crystal lies 59 meV per atom above another structure of this formula, one from the Materials Project in space group P-42_1m."]}, "run_times": {"this_property": ["r²SCAN single point, 2 runs (16 atoms): 26 s (24 k-points) and 27 s (96 k-points) on 4 vCPUs (Intel Xeon).", "r²SCAN single point with band energies (16 atoms, 24 k-points, bands at 54 k-points): 11 s on 16 vCPUs (AMD EPYC).", "r²SCAN single point with band energies, 2 runs (16 atoms, 24 k-points): 19 s (bands at 22 k-points) and 20 s (bands at 21 k-points) on 4 vCPUs (AMD EPYC).", "r²SCAN+SOC single point with band energies, 4 runs (16 atoms, 24 k-points): from 17 s (bands at 6 k-points) to 1.8 min (bands at 75 k-points) on 16 vCPUs (AMD EPYC), summing to 4.3 min.", "Gaussian-process model of a hybrid's correction to the bands, 3 runs: 2 to 3 s each on 4 vCPUs (Intel Xeon), summing to 7 s.", "HSE06+SOC single point with band energies, 2 runs (16 atoms, 8 k-points, light settings): 3.6 min (bands at 15 k-points) and 5.6 min (bands at 19 k-points) on 16 vCPUs (AMD EPYC).", "r²SCAN+SOC single point with band energies, 3 runs (16 atoms, 24 k-points): from 2.9 min (bands at 88 k-points) to 4.5 min (bands at 87 k-points) on 16 vCPUs (Intel Xeon), summing to 10 min.", "BoltzTraP2, band interpolation and Boltzmann transport, 3 runs (16 atoms, 22 bands): from 21 s (350 irreducible k-points) to 24 s (429 irreducible k-points) on 4 vCPUs (AMD EPYC), summing to 66 s.", "BoltzTraP2, band interpolation and search for valleys (16 atoms, 22 bands, 172 irreducible k-points): 3 s on 4 vCPUs (AMD EPYC).", "Together these used 6.6 vCPU-hours."]}}